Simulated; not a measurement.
{"formula": "GeTe", "space_group": "R3m", "property": "a dopant's or impurity's charge states, levels and formation energy", "of": {"defect": "interstitial Ti"}, "series": ["Guests between the atoms in GeTe (R3m)", "Ti between the atoms in different crystals"], "results": {"r²SCAN+rVV10": {"method": {"name": "r²SCAN+rVV10 supercell at one k-point, searched from several starting structures in PBEsol, corrected for its size, and set against HSE06's band edges, with the energies of the states that are stable or nearly so from a larger supercell of 100 atoms at four k-points", "program": "VASP 6.6.1 for the supercells and the alignment of the band edges, and our DFT code for the host's permittivities, gap in HSE06 and competing phases, with our own scripts for the search, the relaxations and the size correction", "known_error": "As it's run here, against 10 measured levels of interstitials (all in Si or Ge), this method was 0.08 eV off on average, or 7% of the gap (18% at worst), where guessing mid-gap is 27% off. Any that it didn't find in the gap (2) count as at its edge. That passed our mark. For impurities of all sorts it missed our pass mark in Ge, since it lacked over a fifth of the levels and it often mistook the change from one guest to another: 29 levels were 24% of the gap off on average, and mostly too high. The tests of the method as it's run here weren't blind: the calculation, and our rules for which values count, were refined after results on those cases had been seen, though nothing was fitted to them. Formation energies were checked only for 8 interstitial 3d metals in Si, and were 0.43 eV (16%) from measured ones on average, and mostly too low.", "formation_energies": "They are VASP's, all lowered by 0.05 eV, which is our DFT code's difference from it on single points at a charge of +2, each with its own elements. That is because VASP's PAW files here are lighter."}, "values": {"host_band_gap_in_HSE06_eV": 0.72, "stable_charges": [4, 3, 2, 1, 0], "further_charges_may_be_stable": true, "transition_levels": [{"charges": "+4/+3", "above_valence_band_eV": 0.08, "below_conduction_band_eV": 0.64}, {"charges": "+3/+2", "above_valence_band_eV": 0.16, "below_conduction_band_eV": 0.56}, {"charges": "+2/+1", "above_valence_band_eV": 0.5, "below_conduction_band_eV": 0.22}, {"charges": "+1/0", "above_valence_band_eV": null, "below_conduction_band_eV": null}], "formation_energy_with_fermi_level_at_valence_band_top_eV": {"+4": 1.9, "+3": 1.98, "+2": 2.14, "+1": 2.64, "0": null}, "formation_energy_with_fermi_level_in_mid_gap_eV": 2.86, "growth_for_these_energies": {"favours_the_defect": "most", "chemical_potentials_from_elements_at_0_K_eV": {"Ti": -2.34}, "in_equilibrium_with": ["elemental Ge", "solid TiTe₂ from the Materials Project"]}, "unpaired_electrons": {"+4": 0, "+3": 1, "+2": null, "+1": null}, "capture_of_a_carrier": {"check_of_the_relaxation_energy": {"method": "r²SCAN+rVV10 in VASP, on its own structures, corrected for each cell's size", "in_the_first_supercell_at_one_k_point_eV": 0.09, "in_100_atoms_with_four_k_points_eV": 0.07, "note": "With those four the defect's level is a partly filled band, which can hide a real Jahn–Teller distortion, so that cell's value may itself be too low."}, "charge_before": 1, "captures": "hole", "zero_phonon_line_eV": 0.5, "relaxation_energy_eV": 0.09, "mean_phonon_energy_meV": null, "huang_rhys_factor": null, "classical_barrier_to_nonradiative_capture_eV": null, "emission_peak_if_radiative_eV": 0.41, "emission_width_at_300_K_eV": 0.16}}, "bader_charges": {"method": "Bader's partition of r²SCAN+rVV10's density in our DFT code, on VASP's structures and spins, in units of e. They are usually much smaller than formal charges.", "by_the_cell's_charge": {"+4": {"guest": 1.44, "nearest_neighbours": [{"element": "Ge", "count": 4, "mean_charge": 0.31, "in_the_perfect_crystal": 0.39}, {"element": "Te", "count": 4, "mean_charge": -0.44, "in_the_perfect_crystal": -0.39}]}, "+3": {"guest": 1.38, "nearest_neighbours": [{"element": "Ge", "count": 4, "mean_charge": 0.28, "in_the_perfect_crystal": 0.39}, {"element": "Te", "count": 4, "mean_charge": -0.46, "in_the_perfect_crystal": -0.39}]}, "+2": {"guest": 1.27, "nearest_neighbours": [{"element": "Ge", "count": 4, "mean_charge": 0.27, "in_the_perfect_crystal": 0.39}, {"element": "Te", "count": 4, "mean_charge": -0.48, "in_the_perfect_crystal": -0.39}]}, "+1": {"guest": 1.26, "nearest_neighbours": [{"element": "Ge", "count": 4, "mean_charge": 0.21, "in_the_perfect_crystal": 0.39}, {"element": "Te", "count": 4, "mean_charge": -0.48, "in_the_perfect_crystal": -0.39}]}}}, "second_code": {"method": "Our DFT code repeated the stable states in r²SCAN+rVV10 as single points on VASP's structures and spins, with its own PAW files and its own energies of the elements. It then searched each for a lower electronic state, with the spin free and the atoms held. The structures, the band edges, any change in a larger supercell and any hydrogen-like estimate are taken from the first calculation, so those aren't checked.", "levels_above_valence_band": {"(+4/+3)": {"VASP_eV": 0.08, "dft_eV": 0.08, "difference_as_percent_of_the_gap": 0.1}, "(+3/+2)": {"VASP_eV": 0.16, "dft_eV": 0.16, "difference_as_percent_of_the_gap": -0.4}, "(+2/+1)": {"VASP_eV": 0.5, "dft_eV": 0.52, "difference_as_percent_of_the_gap": 2.4}}, "formation_energy_from_the_elements_in_mid_gap": {"VASP_eV": 0.57, "dft_eV": 0.52, "difference_as_percent": -8.6}, "search_by_charge": {"+4": "It found no state more than 0.05 eV lower.", "+3": "It found no state more than 0.05 eV lower.", "+2": "It found no state more than 0.05 eV lower.", "+1": "It found no state more than 0.05 eV lower."}}, "g0w0": {"method": "Our DFT code ran G₀W₀ from r²SCAN, without spin–orbit coupling, on the host's own cell, with a k-mesh of 6×6×6, and on the defect's closed shells, with the supercell's 50 sites and one k-point. A closed shell's quasiparticle gives the level with the atoms held, and our own code corrects that for the cell's size, taking its charge as a point. VASP's energy of the relaxation that follows is added where an electron leaves, and subtracted where one arrives. A level that takes several electrons at once is the mean of its steps. These levels weren't converged in the cell's size or checked against measurements, and a d or f level can depend strongly on the functional from which G₀W₀ starts.", "host's_gap_eV": 0.72, "levels": {"(+4/+3)": {"r²SCAN+rVV10's_level_as_percent_of_HSE06's_gap": 11, "G₀W₀'s_level_above_its_valence_band_eV": 0.17, "as_percent_of_its_gap": 24, "steps": [{"from_charge": 4, "to_charge": 3, "G₀W₀'s_level_with_the_atoms_held_eV": 0.06, "r²SCAN+rVV10's_relaxation_energy_eV": 0.08, "change_in_a_larger_supercell_eV": 0.19}]}}}}, "HSE06": {"method": {"name": "HSE06 supercell at one k-point, with the atoms relaxed from where r²SCAN+rVV10 left them after a search in PBEsol, and corrected for its size, with r²SCAN+rVV10's changes of energy in a larger supercell of 100 atoms at four k-points", "program": "Our DFT code, after the semilocal runs in VASP 6.6.1, with our own scripts for the search, the relaxations and the size correction", "known_error": "As it's run here, against 9 measured levels of interstitials (all in Si or Ge), this method was 0.13 eV off on average, or 12% of the gap (28% at worst), where guessing mid-gap is 26% off. Any that it didn't find in the gap (2) count as at its edge. That missed our pass mark, since it lacked over a fifth of the levels. It gave no value for 1 more. For impurities of all sorts it missed our pass mark in Ge, since it lacked over a fifth of the levels and it often mistook the change from one guest to another: 30 levels were 24% of the gap off on average, and mostly too high. The tests of the method as it's run here weren't blind: the calculation, and our rules for which values count, were refined after results on those cases had been seen, though nothing was fitted to them."}, "values": {"host_band_gap_eV": 0.72, "stable_charges": null, "transition_levels": [{"charges": "+3/+2", "above_valence_band_eV": 0.06, "below_conduction_band_eV": 0.66}, {"charges": "+2/0", "above_valence_band_eV": null, "below_conduction_band_eV": null}]}}, "DD-RSH-CAM": {"method": {"name": "DD-RSH-CAM supercell at one k-point, with the atoms relaxed from where r²SCAN+rVV10 left them after a search in PBEsol, and corrected for its size, with r²SCAN+rVV10's changes of energy in a larger supercell of 100 atoms at four k-points", "program": "Our DFT code, after the semilocal runs in VASP 6.6.1, with our own scripts for the search, the relaxations and the size correction", "known_error": "As it's run here, against 9 measured levels of interstitials (all in Si or Ge), this method was 0.23 eV off on average, or 20% of the gap (54% at worst), and mostly too high, where guessing mid-gap is 26% off. Any that it didn't find in the gap (2) count as at its edge. That missed our pass mark, since it lacked over a fifth of the levels. It gave no value for 1 more. For impurities of all sorts it missed our pass mark in Ge, since it lacked over a fifth of the levels and it often mistook the change from one guest to another: 30 levels were 23% of the gap off on average, and mostly too high. The tests of the method as it's run here weren't blind: the calculation, and our rules for which values count, were refined after results on those cases had been seen, though nothing was fitted to them."}, "values": {"host_band_gap_eV": 0.54, "stable_charges": [2, 1, 0], "transition_levels": [{"charges": "+2/+1", "above_valence_band_eV": 0.49, "below_conduction_band_eV": 0.04, "doubt": "One of its states may have a widely spread carrier, so it is less sure"}, {"charges": "+1/0", "above_valence_band_eV": 0.5, "below_conduction_band_eV": 0.04, "doubt": "One of its states may have a widely spread carrier, so it is less sure"}]}}}, "agreement": "The functionals r²SCAN+rVV10 and DD-RSH-CAM agree that this defect can turn positive (a donor level), but not on its charges: in r²SCAN+rVV10 it is stable at a charge of +4, +3, +2, +1 and 0; in DD-RSH-CAM at +2, +1 and 0. A level counts here however deep it is, and needn't dope the crystal. Further charges may be stable in r²SCAN+rVV10. The defect has no settled list of charges in HSE06. Of the levels that can be compared, (+2/+1) differs most: r²SCAN+rVV10 and DD-RSH-CAM put it 69% and 91% of the way up their gaps, and differ by 22% of the gap. Levels that aren't settled in r²SCAN+rVV10 and HSE06 are left out of this comparison, and may differ more. These results aren't independent: the hybrids start from r²SCAN+rVV10's structures and spins, or from each other's, and try no other charge, and r²SCAN+rVV10 takes HSE06's band edges.", "formation_energy_from_the_elements_in_mid_gap": {"about": "The guest comes from its element at 0 K, and any atom that it replaces returns to its own, so no compound limits their chemical potentials. The Fermi level is in the middle of HSE06's gap, and each method has its own lowest charge there. The elements have r²SCAN's structures and magnetic orders in each method, but for weak moments and moves worth under 0.05 eV, and any change that r²SCAN found in a larger supercell is added in each. Unless it's noted otherwise, the r²SCAN and rev-vdW-DF2 values are VASP's, shifted by our DFT code's difference from it on single points in r²SCAN. The HSE06 value comes from the same code and supercells as its levels, with no dispersion forces. The rev-vdW-DF2 value comes from single points in VASP on r²SCAN's structures and spins, at each charge within 0.5 eV of the lowest in r²SCAN. HSE06's and rev-vdW-DF2's formation energies haven't been checked against measurements. The charge in mid-gap is +2 in r²SCAN+rVV10, +1 in rev-vdW-DF2.", "r²SCAN+rVV10": {"program": "VASP, shifted towards our DFT code", "charge": 2, "energy_eV": 0.52}, "HSE06": {"no_value": "It isn't settled in this method."}, "rev-vdW-DF2": {"program": "VASP, shifted towards our DFT code", "charge": 1, "energy_eV": 0.81}, "agreement": {"on_the_sign": "they agree", "spread_eV": 0.29, "spread_as_percent_of_the_mean_size": 44}}, "explaining_quantities": {"about": "These are for the first supercell, and the charges that came out stable, except those whose energy is only an estimate. Each functional relaxes from the last one's structure, and stops once it's predicted to gain under 8 meV more (16 in r²SCAN, after its first step), so distances may be a few hundredths of an Å off its own minimum, or still the last one's. One k-point can split bonds that should be equal, by as much as 6% for a soft centre in a narrow gap, and so a splitting of that size doesn't show a real distortion. A guest's move off its site may be false too. Orbitals are Kohn–Sham ones at the supercell's one k-point, which misses the band edges, and count from that functional's own valence-band top with no correction for the cell's charge, so they aren't transition levels. The nearest atoms needn't all be bonded.", "host_band_edges_on_r²SCAN+rVV10's_structure_with_the_mean_potentials_aligned": {"r²SCAN+rVV10": {"valence_band_top_eV": 0.0, "conduction_band_bottom_eV": 0.52}, "HSE06": {"valence_band_top_eV": -0.11, "conduction_band_bottom_eV": 0.61}}, "host_static_permittivity_in_r²SCAN_principal_values": [39.2, 105.8, 105.8], "r²SCAN+rVV10": {"moments_and_shares": "within VASP's atomic spheres", "by_charge": {"+4": {"nearest_atoms_Å": {"Te": [2.63, 2.79, 2.79, 2.8], "Ge": [2.79, 2.79, 2.82, 3.06]}, "largest_move_of_a_host_atom_Å": 0.39, "the_cell's_moment_μB": 0, "highest_filled_orbital": {"eV": -0.53, "percent_on_the_guest": 6}, "lowest_empty_orbital": {"eV": 0.04, "percent_on_the_guest": 41}}, "+3": {"nearest_atoms_Å": {"Te": [2.68, 2.8, 2.82, 2.82], "Ge": [2.77, 2.77, 2.78, 3.02]}, "largest_move_of_a_host_atom_Å": 0.35, "the_cell's_moment_μB": 1, "moment_on_the_guest_μB": 0.65, "highest_filled_orbital": {"eV": -0.16, "percent_on_the_guest": 41}, "lowest_empty_orbital": {"eV": 0.26, "percent_on_the_guest": 27}}, "+2": {"is_settled": false, "nearest_atoms_Å": {"Te": [2.74, 2.83, 2.83, 2.83], "Ge": [2.75, 2.77, 2.78, 3.0]}, "largest_move_of_a_host_atom_Å": 0.33, "the_cell's_moment_μB": 2, "moment_on_the_guest_μB": 1.18, "highest_filled_orbital": {"eV": 0.07, "percent_on_the_guest": 64}, "lowest_empty_orbital": {"eV": 0.37, "percent_on_the_guest": 19}}, "+1": {"is_settled": false, "nearest_atoms_Å": {"Te": [2.73, 2.79, 2.85, 2.85], "Ge": [2.75, 2.75, 2.76, 2.89]}, "largest_move_of_a_host_atom_Å": 0.31, "the_cell's_moment_μB": 1, "moment_on_the_guest_μB": 0.84, "highest_filled_orbital": {"eV": 0.17, "percent_on_the_guest": 22}, "lowest_empty_orbital": {"eV": 0.52, "percent_on_the_guest": 37}}}}, "HSE06": {"moments_and_shares": "Hirshfeld's and Voronoi's, in our DFT code", "by_charge": {"+3": {"is_settled": false, "nearest_atoms_Å": {"Te": [2.7, 2.81, 2.81, 2.82], "Ge": [2.8, 2.8, 2.81, 3.13]}, "largest_move_of_a_host_atom_Å": 0.48, "the_cell's_moment_μB": 1, "moment_on_the_guest_μB": 0.89, "highest_filled_orbital": {"eV": -0.44, "percent_on_the_guest": 11}, "lowest_empty_orbital": {"eV": 0.65, "percent_on_the_guest": 13}}, "+2": {"is_settled": false, "nearest_atoms_Å": {"Te": [2.78, 2.82, 2.82, 2.85], "Ge": [2.79, 2.81, 2.81, 3.09]}, "largest_move_of_a_host_atom_Å": 0.48, "the_cell's_moment_μB": 2, "moment_on_the_guest_μB": 1.48, "highest_filled_orbital": {"eV": -0.26, "percent_on_the_guest": 30}, "lowest_empty_orbital": {"eV": 0.76, "percent_on_the_guest": 8}}, "0": {"is_settled": false, "nearest_atoms_Å": {"Ge": [2.77, 2.8, 2.8, 2.84], "Te": [2.79, 2.82, 2.82, 2.84]}, "largest_move_of_a_host_atom_Å": 0.29, "the_cell's_moment_μB": 2, "moment_on_the_guest_μB": 1.43, "highest_filled_orbital": {"eV": 0.36, "percent_on_the_guest": 9}, "lowest_empty_orbital": {"eV": 0.89, "percent_on_the_guest": 3}}}}, "DD-RSH-CAM": {"moments_and_shares": "Hirshfeld's and Voronoi's, in our DFT code", "by_charge": {"+2": {"nearest_atoms_Å": {"Te": [2.78, 2.82, 2.82, 2.84], "Ge": [2.8, 2.81, 2.81, 3.04]}, "largest_move_of_a_host_atom_Å": 0.4, "the_cell's_moment_μB": 2, "moment_on_the_guest_μB": 1.48, "highest_filled_orbital": {"eV": -0.29, "percent_on_the_guest": 27}, "lowest_empty_orbital": {"eV": 0.5, "percent_on_the_guest": 7}}, "+1": {"nearest_atoms_Å": {"Te": [2.74, 2.81, 2.83, 2.83], "Ge": [2.77, 2.77, 2.78, 2.92]}, "largest_move_of_a_host_atom_Å": 0.31, "the_cell's_moment_μB": 1, "moment_on_the_guest_μB": 1.16, "highest_filled_orbital": {"eV": 0.23, "percent_on_the_guest": 10}, "lowest_empty_orbital": {"eV": 0.69, "percent_on_the_guest": 12}}, "0": {"nearest_atoms_Å": {"Ge": [2.8, 2.8, 2.83, 2.85], "Te": [2.8, 2.82, 2.82, 2.82]}, "largest_move_of_a_host_atom_Å": 0.3, "the_cell's_moment_μB": 2, "moment_on_the_guest_μB": 1.49, "highest_filled_orbital": {"eV": 0.32, "percent_on_the_guest": 15}, "lowest_empty_orbital": {"eV": 0.71, "percent_on_the_guest": 3}}}}}, "structure": {"host": {"relaxed_in": "r²SCAN+rVV10", "relaxed_by": "our DFT code", "cell": {"a": 4.171, "c": 10.808}, "sites": [["Ge", "3a", 0, 0, 0], ["Te", "3a", 0, 0, 0.4678]], "starting_structure": "a calculated one from the Materials Project"}, "defect_in_r²SCAN+rVV10": {"supercell_vectors_Å": [[0.0, 0.0, -10.808], [10.428, 6.021, -3.603], [0.0, -12.042, -3.603]], "the_16_nearest_atoms_from_the_guest_by_charge_Å": {"+4": [["Te", -0.05, -0.03, 2.63], ["Ge", -0.02, -2.63, 0.91], ["Ge", -2.29, 1.3, 0.91], ["Te", 2.17, -1.26, -1.22], ["Te", 0.0, 2.51, -1.23], ["Te", -2.19, -1.26, -1.21], ["Ge", 2.32, 1.34, 0.89], ["Ge", 0.06, 0.04, -3.06], ["Te", -2.07, -3.6, 2.4], ["Te", -4.15, 0.0, 2.4], ["Ge", -4.1, -2.37, 0.84], ["Te", 2.08, -3.6, 2.41], ["Te", -2.08, 3.6, 2.42], ["Ge", -0.03, 4.74, 0.88], ["Ge", 4.1, -2.4, 0.89], ["Te", 2.09, 3.63, 2.42]], "+3": [["Te", -0.03, -0.01, 2.68], ["Ge", -2.28, 1.29, 0.9], ["Ge", -0.02, -2.62, 0.9], ["Ge", 2.3, 1.33, 0.84], ["Te", -2.19, -1.26, -1.21], ["Te", 0.01, 2.53, -1.26], ["Te", 2.2, -1.25, -1.26], ["Ge", 0.11, 0.07, -3.02], ["Ge", -4.07, -2.35, 0.8], ["Te", -2.07, -3.6, 2.39], ["Te", -4.15, 0.01, 2.39], ["Te", -2.06, 3.61, 2.4], ["Te", 2.1, -3.59, 2.39], ["Te", 2.09, 3.63, 2.39], ["Te", 4.19, -0.01, 2.39], ["Ge", -0.02, 4.76, 0.85]], "+2, not settled": [["Te", -0.06, -0.03, 2.74], ["Ge", 2.26, 1.31, 0.86], ["Ge", -0.03, -2.62, 0.9], ["Ge", -2.29, 1.29, 0.9], ["Te", -2.22, -1.28, -1.19], ["Te", 2.2, -1.28, -1.25], ["Te", -0.01, 2.55, -1.25], ["Ge", 0.09, 0.05, -2.99], ["Te", 2.08, -3.6, 2.41], ["Te", -2.08, 3.61, 2.41], ["Te", -2.08, -3.6, 2.41], ["Te", 4.17, -0.01, 2.4], ["Te", -4.17, 0.0, 2.41], ["Te", 2.07, 3.62, 2.41], ["Ge", -4.11, -2.37, 0.82], ["Ge", 4.1, -2.41, 0.85]], "+1, not settled": [["Te", 0.0, 0.0, 2.73], ["Ge", 0.0, -2.6, 0.88], ["Ge", -2.26, 1.3, 0.88], ["Ge", 2.27, 1.31, 0.85], ["Te", -2.21, -1.27, -1.14], ["Te", 2.26, -1.25, -1.2], ["Te", 0.05, 2.58, -1.2], ["Ge", 0.14, 0.08, -2.89], ["Te", -2.04, -3.58, 2.45], ["Te", -4.12, 0.02, 2.45], ["Te", -2.03, 3.62, 2.41], ["Te", 2.13, -3.57, 2.41], ["Ge", -4.1, -2.37, 0.83], ["Te", 2.12, 3.63, 2.42], ["Ge", 0.01, 4.78, 0.87], ["Te", 4.21, 0.02, 2.42]]}}}, "notes": {"on all the methods": ["Charges from +4 to −2 were calculated, in a supercell of 50 atoms whose images lie 10.8 Å apart. There, at one mean-value k-point, away from Γ, VASP relaxed 104 defect structures with PBEsol, and then, with r²SCAN+rVV10, the best at each charge that the defect held. A relaxation stops, often at its first step in the second functional, once it is predicted to gain under 4 meV more in the first or 8 meV in the second (16 after its first step), and that gain is counted. One that runs out of steps may have up to 50 meV left. The size correction (after Kumagai and Oba) uses a static permittivity of 39 to 106 by axis. Of the structures in PBEsol, 84 began from random places, at charges of +4, +3, +2, +1, 0, −1 and −2. Where PBEsol left other forms near the best there, the lowest few were relaxed in r²SCAN+rVV10 too. That stage found no clearly lower state that is counted.", "Only its likeliest places and some random ones were calculated, so a lower one may have been missed.", "A guest that takes a host atom's site, and leaves that atom between the others, can count as this defect too, but the search often misses such forms. The values aren't compared with those of the two as separate defects, which may cost less.", "Only the nearest neighbours are listed, so longer bonds may be left out.", "Every value leaves out spin–orbit coupling, which in r²SCAN+rVV10 narrows the host's gap by 0.10 eV (20%).", "The host was relaxed with its symmetry kept. On a coarser k-mesh that both codes took, VASP's gap with the supercell's PAW files differs from our DFT code's in HSE06 by −0.020 eV (−2.7%), and in DD-RSH-CAM by +0.030 eV (+5.5%).", "DD-RSH-CAM's share of exact exchange comes from the electronic permittivity in r²SCAN, and wasn't made self-consistent. Fitted to the screening in the random-phase approximation on r²SCAN's bands, its inverse range is 1.21 Å⁻¹.", "The search can still miss a lower structure. In 91 settled defects of a random sample, twelve further random starting structures at each charge that they held lowered the least energy at some Fermi level by over 0.1 eV in 11, in r²SCAN's first supercell. The median of those falls was 0.4 eV (17% of the gap), and the largest 1.9 eV. Counting unstable charges too, 27 of 424 states fell by over 0.1 eV. This record's values include no such further random structures.", "To scale any error here, 0.1 eV is 14% of this crystal's gap in HSE06. The tests and other runs of ours that the methods' notes cite mostly used earlier builds of the programs."], "on r²SCAN+rVV10": ["Aligned by the mean electrostatic potential, HSE06's valence-band top lies 0.11 eV below r²SCAN+rVV10's, and its conduction-band bottom 0.09 eV above r²SCAN+rVV10's, whose gap is 0.52 eV with the supercell's settings. Unless it is said below, a deep level stays put while those edges move, so its depth changes by that edge's shift.", "With r²SCAN+rVV10, VASP also relaxed the states that are stable or nearly so in a larger supercell, of 100 atoms whose images lie 14.0 Å apart, and corrected them likewise. That changed their energies by −0.11 eV at +4, +0.08 eV at +3, +0.09 eV at +2, +0.25 eV at +1 and +0.28 eV at 0. In that cell they and the perfect crystal were last relaxed with four k-points in place of one, which by itself changed their energies by up to 0.16 eV, except that a state with a trapped or a widely spread carrier kept one, and takes that change from a state without it. One k-point had distorted the perfect crystal there, by 0.06 Å (root mean square), which the four undid. The first supercell keeps such a distortion, of 0.04 Å in r²SCAN+rVV10, so its structures are less sure. The results include those changes, while the structures and the relaxation that follows a capture are the first cell's. Any other charge takes the change of the nearest one that was repeated. Counting from the valence-band top, the first cell alone gave (+3/+2) at 0.16 eV; (+2/+1) at 0.34 eV; (+1/0) at 0.70 eV. A still larger cell might move (+4/+3), (+2/+1) and the formation energy by up to as much again, either way.", "The level (+1/0) isn't given: a further electron may well be held like the one before it, but this method can't show how deeply. It isn't known whether the defect can turn negative.", "At a charge of +4, it has 4 Te at 2.63 to 2.80 Å and 4 Ge at 2.79 to 3.06 Å. At a charge of +3, with one unpaired electron and 67% of the atoms' spin on one Ti, it has 4 Te at 2.68 to 2.82 Å and 4 Ge at 2.77 to 3.02 Å. At a charge of +2, with two unpaired electrons and 73% of the atoms' spin on one Ti, it has 4 Te at 2.74 to 2.83 Å and 4 Ge at 2.75 to 3.00 Å. At a charge of +1, with one unpaired electron and 79% of the atoms' spin on one Ti, it has 4 Te at 2.73 to 2.85 Å and 4 Ge at 2.75 to 2.89 Å.", "From its element at 0 K, whatever else that would form, it costs 2.34 eV less.", "At a charge of +1 the defect can capture a hole from the valence-band top, which frees 0.50 eV. The atoms then move, by 2.0 amu^½ Å in mass-weighted distance, and give 0.09 eV to phonons, so the emission peaks at 0.41 eV. Of that relaxation, 0.02 eV is the correction for the cell's size, mostly for the ions' polarisation beyond it. The motion and its forces are only those within the cell. They relax too little within the cell for the phonons' energy to be told from noise, but by a classical estimate the band is 0.16 eV wide at half its height at 300 K. As it came, that energy is 14 meV, for a Huang–Rhys factor of 6.6, which is only for information. The two states' parabolas cross 0.44 eV up, which is the classical barrier to capture without light. Any error in HSE06's gap passes into these energies. This isn't the light of a transition within Ti's own d or f shells, which wasn't calculated. With so little relaxation the barrier can't be told from noise either. In our tests of an earlier version of this method in GaN, emission peaks were 0.15 to 0.9 eV too low, or 4 to 26% of its gap.", "Where Ti has a partly filled d or f shell, its levels are less sure, since r²SCAN misplaces such a shell. The spin isn't settled, since in the first supercell, with no unpaired electrons the charge of +2 lies only about 0.02 eV higher than with two; and with three unpaired electrons the charge of +1 lies only about 0.10 eV higher than with one. That near the valence-band top, and at so high a charge, (+4/+3) and (+3/+2) may not lie in the gap at all, given the error of the correction for the cell's size.", "These further numbers aren't settled. A state at a charge of −2 isn't counted, since a carrier is too loosely held for this method to be trusted on its energy. If it is counted, then by r²SCAN+rVV10's own states, at +4, +3, +2, +1, 0, −1 and −2, (+1/−2) lies 0.02 eV below the conduction-band bottom, and (+1/0) lies 0.01 eV inside the conduction band. A carrier in a wide orbital is counted from its band edge there, and moves with it from r²SCAN to HSE06. The energy of so spread an electron depends on the cell. At its one k-point, the perfect crystal's lowest empty level lies 0.34 eV above the conduction-band bottom.", "These numbers aren't settled, and are only for information. With the Fermi level at the valence-band top, the formation energy came out at 3.36 eV or less at a charge of 0. A bound isn't a run's energy, but that of the next charge with a weakly bound carrier added.", "The level (+4/+3) lies inside r²SCAN's own valence band, and would leave the gap if it moved with that edge to HSE06's. The charge +3 is stable by only 0.04 eV, which is within this method's error, so it may not be stable at all.", "The chemical potentials rest on energies at 0 K in r²SCAN+rVV10, by our DFT code, of the elements, the host and any competing phases, each relaxed within its symmetry and searched for lower magnetic states in small cells. Those phases were picked from lists of known and predicted crystals by earlier calculations and learned potentials' estimates, so one may have been missed. Unmeasured cells that seem to be only the host with a little of the guest weren't counted."], "on HSE06": ["Our DFT code then relaxed the perfect cell and nine of the defect's structures in HSE06, on the same lattice but without dispersion forces. The perfect cell's atoms moved by up to 0.01 Å, which gained 0.01 eV, and the defect's structures were given the same moves beforehand. The valence-band top and the gap of 0.72 eV are HSE06's by our DFT code for the crystal's own cell, whose atoms were relaxed likewise, but on a k-mesh and with its symmetry kept. That hardly changed the gap.", "A carrier is widely spread in the hybrid. Such an electron's level is less sure, and for interstitial 3d metals in Si has come out too shallow. The levels beside a charge of 0 aren't settled.", "At each structure's end our DFT code searched for a lower electronic state, with the net spin free. The atoms were held in that search, so it can miss a state that is lower only once they have moved. For the states that count it found none more than 0.03 eV lower.", "With r²SCAN+rVV10, VASP also relaxed the states that are stable or nearly so in a larger supercell, of 100 atoms whose images lie 14.0 Å apart, and corrected them likewise. That changed their energies by −0.11 eV at +4, +0.08 eV at +3, +0.09 eV at +2, +0.25 eV at +1 and +0.28 eV at 0. In that cell they and the perfect crystal were last relaxed with four k-points in place of one, which by itself changed their energies by up to 0.16 eV, except that a state with a trapped or a widely spread carrier kept one, and takes that change from a state without it. One k-point had distorted the perfect crystal there, by 0.06 Å (root mean square), which the four undid. The first supercell keeps such a distortion, of 0.04 Å in r²SCAN+rVV10, so its structures are less sure. HSE06 wasn't run in that cell, and its energies at those charges are given the same changes. A still larger cell might move a level by up to as much again, either way. Any other charge takes the change of the nearest one that was repeated.", "As the Fermi level rises through the gap, the defect's charge seems to go from +3 to +2, then 0. (+3/+2) lies 0.06 eV above the valence-band top and 0.66 eV below the conduction-band bottom. (+2/0) isn't settled, and came out 0.63 eV above the valence-band top and 0.09 eV below the conduction-band bottom. It takes more than one electron at once, but there the charge +1 lies 0.03 eV higher, so near that a negative U isn't shown. No negative state was found to be stable in the gap (though the crossing (0/−1) lies only 0.26 eV inside the conduction band).", "Counting from the valence-band top, the study from r²SCAN+rVV10's energies, in the same gap, has (+4/+3) at 0.08 eV; (+3/+2) at 0.16 eV; (+2/+1) at 0.50 eV; (+1/0) not settled.", "At a charge of +3, with one unpaired electron and 79% of the atoms' spin on one Ti, it has 4 Te at 2.70 to 2.82 Å and 4 Ge at 2.80 to 3.13 Å. At a charge of +2, with two unpaired electrons and 72% of the atoms' spin on one Ti, it has 4 Te at 2.78 to 2.85 Å and 4 Ge at 2.79 to 3.09 Å. At a charge of 0, with two unpaired electrons and 70% of the atoms' spin on one Ti, it has 4 Ge at 2.77 to 2.84 Å and 4 Te at 2.79 to 2.84 Å.", "The defect's own relaxation in HSE06 gained 0.02 eV at +4, 0.06 eV at +3, 0.07 eV at +2, 0.03 eV at +1, 0.05 eV at 0 and 0.02 eV at −1. At a charge of 0 a carrier has a wide orbital, which in so small a cell gains up to 0.10 eV too much by exchange with itself, so it may be bound that much less.", "Where Ti has a partly filled d or f shell, its levels are less sure, since its starting structures and spins come from semilocal functionals, and a hybrid too can misplace such a shell. That near the valence-band top, and at so high a charge, (+3/+2) may not lie in the gap at all, given the error of the correction for the cell's size.", "These further numbers aren't settled. A state at a charge of −2 isn't counted, since a carrier is held only weakly or loosely, and a distortion that wasn't calculated might trap it. If it is counted, then by HSE06's own states, at +4, +3, +2, +1, 0, −1 and −2, the uncounted state at a charge of −2 misses being stable by 0.14 eV. The energy of so spread an electron depends on the cell. At its one k-point, the perfect crystal's lowest empty level lies 0.38 eV above the conduction-band bottom, and the electron gains up to 0.10 eV by exchange with itself."], "on DD-RSH-CAM": ["Our DFT code then relaxed the perfect cell and nine of the defect's structures in DD-RSH-CAM, on the same lattice but without dispersion forces. The perfect cell's atoms moved by up to 0.01 Å, which gained 0.01 eV, and the defect's structures were given the same moves beforehand. The valence-band top and the gap of 0.54 eV are DD-RSH-CAM's by our DFT code for the crystal's own cell, whose atoms were relaxed likewise, but on a k-mesh and with its symmetry kept. That narrowed the gap by 0.01 eV. DD-RSH-CAM's share of exact exchange falls from 100% at short range to 3% at long range, which is the inverse of the crystal's electronic permittivity, and is half way between at 0.4 Å.", "A carrier is widely spread in the hybrid. Such an electron's level is less sure, and for interstitial 3d metals in Si has come out too shallow.", "At each structure's end our DFT code searched for a lower electronic state, with the net spin free. The atoms were held in that search, so it can miss a state that is lower only once they have moved. For the states that count it found none more than 0.03 eV lower.", "With r²SCAN+rVV10, VASP also relaxed the states that are stable or nearly so in a larger supercell, of 100 atoms whose images lie 14.0 Å apart, and corrected them likewise. That changed their energies by −0.11 eV at +4, +0.08 eV at +3, +0.09 eV at +2, +0.25 eV at +1 and +0.28 eV at 0. In that cell they and the perfect crystal were last relaxed with four k-points in place of one, which by itself changed their energies by up to 0.16 eV, except that a state with a trapped or a widely spread carrier kept one, and takes that change from a state without it. One k-point had distorted the perfect crystal there, by 0.06 Å (root mean square), which the four undid. The first supercell keeps such a distortion, of 0.04 Å in r²SCAN+rVV10, so its structures are less sure. DD-RSH-CAM wasn't run in that cell, and its energies at those charges are given the same changes. A still larger cell might move a level by up to as much again, either way. Any other charge takes the change of the nearest one that was repeated.", "As the Fermi level rises through the gap, the defect's charge goes from +2 to +1, then 0. (+2/+1) lies 0.49 eV above the valence-band top and 0.04 eV below the conduction-band bottom. (+1/0) lies 0.50 eV above the valence-band top and 0.04 eV below the conduction-band bottom. No negative state was found to be stable in the gap (though the crossing (0/−1) lies only 0.15 eV inside the conduction band).", "Counting from the valence-band top, the study from r²SCAN+rVV10's energies, in HSE06's gap of 0.7 eV, has (+4/+3) at 0.08 eV; (+3/+2) at 0.16 eV; (+2/+1) at 0.50 eV; (+1/0) not settled. That puts (+4/+3) 0.64 eV, (+3/+2) 0.56 eV and (+2/+1) 0.22 eV below HSE06's conduction-band bottom.", "At a charge of +2, with two unpaired electrons and 73% of the atoms' spin on one Ti, it has 4 Te at 2.78 to 2.84 Å and 4 Ge at 2.80 to 3.04 Å. At a charge of +1, with one unpaired electron and 74% of the atoms' spin on one Ti, it has 4 Te at 2.74 to 2.83 Å and 4 Ge at 2.77 to 2.92 Å. At a charge of 0, with two unpaired electrons and 73% of the atoms' spin on one Ti, it has 4 Ge at 2.80 to 2.85 Å and 4 Te at 2.82 Å.", "The defect's own relaxation in DD-RSH-CAM gained 0.01 eV at +4, 0.03 eV at +3, 0.04 eV at +2, 0.02 eV at +1, 0.04 eV at 0 and 0.06 eV at −1. At a charge of +1 and 0 a carrier has a wide orbital, which in so small a cell gains up to 0.05 eV too much by exchange with itself, so it may be bound that much less.", "Where Ti has a partly filled d or f shell, its levels are less sure, since its starting structures and spins come from semilocal functionals, and a hybrid too can misplace such a shell.", "These further numbers aren't settled. A state at a charge of −2 isn't counted, since a carrier is held only weakly or loosely, and a distortion that wasn't calculated might trap it. If it is counted, then by DD-RSH-CAM's own states, at +4, +3, +2, +1, 0, −1 and −2, the uncounted state at a charge of −2 misses being stable by 0.01 eV. The energy of so spread an electron depends on the cell. At its one k-point, the perfect crystal's lowest empty level lies 0.37 eV above the conduction-band bottom, and the electron gains up to 0.05 eV by exchange with itself.", "The charge +1 is stable by only 0.01 eV, which is within this method's error, so it may not be stable at all."]}, "run_times": ["HSE06 single point, with a search for lower states, in our DFT code (50 atoms): 11 s on one H200.", "HSE06 relaxation, with a search for lower states, in our DFT code (50 atoms): 14 s on one H200.", "HSE06 band edges of the host in our DFT code, 2 runs (2 atoms): 5 to 11 s each on 16 vCPUs (AMD EPYC, Intel Xeon).", "HSE06 relaxation of the host's own cell in our DFT code (2 atoms): 12 s on 8 vCPUs (AMD EPYC).", "HSE06 relaxation, with a search for lower states, in our DFT code, 9 runs (51 atoms): 351 to 2,658 s each on 8 vCPUs (AMD EPYC, Intel Xeon).", "DD-RSH-CAM single point, with a search for lower states, in our DFT code (50 atoms): 24 s on one H200.", "DD-RSH-CAM relaxation, with a search for lower states, in our DFT code (50 atoms): 16 s on one H200.", "DD-RSH-CAM band edges of the host in our DFT code, 2 runs (2 atoms): 7 to 8 s each on 16 vCPUs (AMD EPYC).", "DD-RSH-CAM relaxation of the host's own cell in our DFT code (2 atoms): 9 s on 8 vCPUs (AMD EPYC).", "DD-RSH-CAM relaxation, with a search for lower states, in our DFT code, 9 runs (51 atoms): 313 to 2,730 s each on 8 vCPUs (AMD EPYC, Intel Xeon).", "HSE06 single point of a reference in our DFT code (2 atoms): 21 s on 8 vCPUs (AMD EPYC).", "r²SCAN+rVV10 single point, with a search for lower states, in our DFT code, 5 runs (50 to 51 atoms): 101 to 191 s each on 8 vCPUs (Intel Xeon).", "r²SCAN+rVV10 single point of a reference in our DFT code (2 atoms): 5 s on 8 vCPUs (AMD EPYC).", "G₀W₀ of the host in our DFT code (2 atoms): 43 s on 16 vCPUs (Intel Xeon).", "G₀W₀ of a doped supercell in our DFT code (51 atoms): 199 s on 16 vCPUs (Intel Xeon)."]}